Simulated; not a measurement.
{"formula": "BaNbF6", "space_group": "R-3m", "property": "band gap and magnetic moments under pressure", "method": {"name": "r²SCAN, from cells of slightly less and more volume with the shape and atoms relaxed, at 0 K", "program": "dft", "known_error": "In our tests of r²SCAN on nine mostly stiff crystals without moments, the gap's dE/d ln V was on average 1.0 eV from the measured one and its dE/dP 7 meV per GPa, though a soft crystal's error per GPa can be many times that, and those tests say nothing of a magnet's slopes."}, "notes": ["The remaining notes are on the crystal's structure and ground state.", "r²SCAN can choose the wrong magnetic order, or give one to a crystal that really has none."], "caution": "Some of these results are doubtful; see the notes after them.", "structure": {"cell": {"a": 7.597, "c": 7.292}, "sites": [["Ba", "3a", 0, 0, 0], ["Nb", "3b", 0, 0, 0.5], ["F", "18h", 0.1226, 0.8774, 0.657]], "relaxed_in": "r²SCAN", "starting_structure": "a calculated one, made by putting other elements into a structure from the Materials Project or the Crystallography Open Database and relaxing it with the learned potential PET-OMat"}, "values": {"gap_slope_with_pressure_meV_per_GPa": -1.8, "gap_slope_with_log_volume_eV": 0.1, "least_direct_gap_slope_with_log_volume_eV": -0.07, "log_moment_slope_with_log_volume": 0.02, "hydrostatic_bulk_modulus_GPa": 56.3}, "ground_state": {"method": "r²SCAN", "program": "dft", "energy_above_hull_meV_per_atom": 45, "band_gap_eV": 0.73, "magnetic_order": "ferromagnetic", "kind_of_order_is_decided_in_this_method": false}, "notes_on_the_results": {"notes": ["With 2% less and more volume (steps of 0.02 in ln V), and the shape and atoms relaxed, in the same magnetic order, the pressure changes by +1.20 and −1.05 GPa, which is a bulk modulus of 56.3 GPa. Each 1% of volume changes a by 0.29% and c by 0.41%.", "The r²SCAN gap changes by −2 meV when squeezed and by +2 meV when stretched, so dE/d ln V is 0.10 eV and dE/dP is −1.8 meV per GPa.", "The least direct gap changes by +1 meV when squeezed and by −2 meV when stretched, so its dE/d ln V is −0.07 eV and its dE/dP is 1.3 meV per GPa.", "The integral of the spin density's size, which is 0.13 μB per atom, changes by −0.05% when squeezed and by +0.04% when stretched, so d ln m/d ln V is 0.02. The net moment doesn't change.", "Its elastic constants didn't settle whether the structure is mechanically stable, and these results are for it with its symmetry kept.", "A slope of under 1 eV in the volume is within the method's error, so even its sign is unsure.", "The remaining notes are on the crystal's structure and ground state.", "Another structure of this formula, one from OQMD in space group C2/m, lies 6 meV per atom below the crystal.", "The magnetic order is undecided, since the lowest states are too close to rank with confidence.", "The gap depends on the order: in r²SCAN and on the same k-points, another state, with opposed spins and no net moment, has a gap that is 0.10 eV wider.", "Without a U, the gap in r²SCAN of a compound with moments on an open d shell can be several times too narrow."]}, "run_times": {"this_property": ["r²SCAN relaxation in a fixed cell, 7 runs (8 atoms, 320 k-points, spin-polarised): from 8 s to 21 s (both of those: 3 steps) on 16 vCPUs, summing to 89 s.", "r²SCAN single point with band energies, 3 runs (8 atoms, 320 k-points, bands at 29 k-points, spin-polarised): 17 s each on 4 vCPUs, summing to 51 s.", "Together these used 27 vCPU-minutes."]}}